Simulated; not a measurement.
{"material": "Hf0.5Zr0.5O2 with La on 12.5% of the cation sites and Ta on 12.5% of the cation sites, stress-free", "series": ["Hf0.5Zr0.5O2 with 4 X on cation sites and 4 Ta on cation sites, in a cell of 32 formula units, stress-free: the element X changes", "Hf0.5Zr0.5O2 with n La on cation sites and n Ta on cation sites, in a cell of 32 formula units, stress-free: the number n changes", "Fluorite oxides with 4 La on cation sites and 4 Ta on cation sites, in a cell of 32 formula units, stress-free: the host changes"], "method": "Plane-wave PAW DFT in our DFT code, with static nuclei, in a neutral periodic cell of 32 formula units, Hf12Zr12La4Ta4O64. Structures were searched with the learned potential PET-MAD, which also proposed the steps, and relaxed on r²SCAN+rVV10's forces at the k-point (¼, ¼, ¼). Values in r²SCAN, PBEsol and LDA are each relaxed again in that functional, on its own lattice, and HSE06's are single points on the r²SCAN+rVV10 structures. Energies, gaps and charges are taken on four k-points that include Γ, after a search for lower electronic states, which also tries spin in the main method, and in the others if the gap is narrow. A gap is between the last filled and the first empty level there, a defect's included. The smooth cutoff is centred at 570 eV, or 510 eV in HSE06. The cell's edges are free and its angles held, but for the monoclinic phase's own. The polar phase's long axis is a, its polar and spacer layers alternate along b, and its polar axis is c. Space groups are those of the pure oxides. Each phase was tested for a plateau by relaxing its atoms further, towards 0.001 eV/Å, and then its cell if they moved, and any fall of over 0.5 meV per formula unit was kept. The cations are in one fixed quasi-random arrangement. Coordinations are Hoppe's effective ones, with their weighted bond lengths. The search for the tetragonal phase leans against forms in which Hf and Zr lose their eighth bond, and of two searches for a sevenfold phase, one that keeps it whole is preferred to one that half collapses. Two cells' levels are lined up by the mean electrostatic potential at their O atoms. There is no vibrational, surface or interface energy.", "known_errors": ["The checks against measurements give mean differences, for r²SCAN+rVV10 unless another method is named. Our marks were set beforehand. A value's is in brackets, and changes between compositions or stresses have to be within 50% of their size, with 80% going the right way.", "The polar phase's lattice constants, against measured ones of HfO2 with Ce, Y or Zr and of ZrO2: 0.6% off on 16 values (mark 1%). This met our marks.", "The HSE06 gap, against a film of Hf0.5Zr0.5O2: 6% too high on 1 value (mark 10%). This met our marks.", "The tetragonal phase's energy over the monoclinic's at 0 K, against the heats of that change in hot HfO2 and ZrO2: 28% too high on 2 values (mark 30%); the change is 98% off. This missed our marks.", "Whether the dopants with which one lab found a high remanent polarisation (Y, La, Sr, Ba, Nd, Sm and Er) favour polar over monoclinic HfO2, at 6.25%, more than those with a low one (Al, Ga, In, Mg, Co and Ni): 42 of 42 pairs go the right way. This met our marks. The order within either group wasn't tested.", "Which way HfO2's phases move with more Y, Sr, Ba, Mg or Ce, against experiment: 5 of 6 go the right way. This met our marks. The wrong one is Mg's.", "Other dopants weren't checked, nor the effects of vacancies or strain.", "VASP's r²SCAN+rVV10 differs by 6% on 23 energies (of 36 meV per formula unit on average).", "In undoped crystals, on 33 energies (of 47 meV per formula unit on average), the differences from the RPA are 6% for r²SCAN+rVV10, 33% for r²SCAN, 13% for PBEsol, 35% for LDA and 50% for HSE06.", "A doped cell's stress-free phases are searched twice, the second time harder. So a lower form may remain.", "Another quasi-random arrangement of the dopants changed 84 energies between phases by 24% on average, and 28 meV per formula unit at most."], "doubts": ["Some of these results are doubtful; see the notes after them."], "energy_over_the_polar_phase_meV_per_formula_unit": {"monoclinic (P2₁/c)": {"r²SCAN+rVV10": 5.4, "PBEsol": -13.0, "LDA": -2.1, "HSE06": -2.6, "methods_agree_on_the_sign": "no among these, but the polar phase isn't kept in r²SCAN"}, "antipolar orthorhombic (Pbca)": {"r²SCAN+rVV10": -4.7, "PBEsol": -3.6, "LDA": -8.0, "HSE06": 15.5, "methods_agree_on_the_sign": "no among these, but the polar phase isn't kept in r²SCAN"}, "tetragonal (P4₂/nmc)": {"r²SCAN+rVV10": -31.1, "PBEsol": -30.1, "LDA": -37.3, "HSE06": -20.5, "methods_agree_on_the_sign": "yes among these, but the polar phase isn't kept in r²SCAN"}}, "lowest_of_these": {"r²SCAN+rVV10": "tetragonal", "PBEsol": "tetragonal", "LDA": "tetragonal", "HSE06": "tetragonal"}, "r²SCAN+rVV10_over_the_polar_phase_in_two_other_quasi_random_arrangements_searched_once_meV_per_formula_unit": [{"monoclinic": -15.5, "antipolar": -13.2, "tetragonal": -9.5, "Pbcn": 2.1}, "no polar phase was found"], "changes": {"from": "Hf0.5Zr0.5O2, stress-free", "the monoclinic (P2₁/c) phase's energy over the polar phase's, in meV per formula unit": {"r²SCAN+rVV10": 44.3, "PBEsol": 43.4, "LDA": 42.1, "HSE06": 63.0, "methods_agree_on_the_sign": "yes among these, but the polar phase isn't kept in r²SCAN"}, "the antipolar orthorhombic (Pbca) phase's energy over the polar phase's, in meV per formula unit": {"r²SCAN+rVV10": 12.1, "PBEsol": 10.4, "LDA": 7.9, "HSE06": 26.0, "methods_agree_on_the_sign": "yes among these, but the polar phase isn't kept in r²SCAN"}, "the tetragonal (P4₂/nmc) phase's energy over the polar phase's, in meV per formula unit": {"r²SCAN+rVV10": -85.0, "PBEsol": -80.6, "LDA": -76.5, "HSE06": -74.7, "methods_agree_on_the_sign": "yes among these, but the polar phase isn't kept in r²SCAN"}, "the polar phase's gap, in eV": {"r²SCAN+rVV10": -0.42, "PBEsol": -0.36, "LDA": -0.61, "HSE06": -0.43, "methods_agree_on_the_sign": "yes among these, but the polar phase isn't kept in r²SCAN"}, "the polar phase's last filled and first empty levels, in eV": {"HSE06": [0.05, -0.38]}}, "phases": {"polar orthorhombic (Pca2₁)": {"search": "PET-MAD relaxed 75 starts, of which 73 kept this phase, and r²SCAN+rVV10 refined 8.", "r²SCAN+rVV10": {"a_b_c_A": [5.363, 5.106, 5.16], "volume_per_cation_site_A3": 35.33, "by_element": {"La": {"coordination": 7.1, "bond_A": 2.393, "bader_charge_e": 2.15}, "Hf": {"coordination": 6.3, "bond_A": 2.127, "bader_charge_e": 2.73}, "Zr": {"coordination": 6.3, "bond_A": 2.14, "bader_charge_e": 2.69}, "Ta": {"coordination": 5.5, "bond_A": 1.979, "bader_charge_e": 3.01}, "O": {"coordination": 3.0, "bond_A": 2.119, "bader_charge_e": -1.34}}, "mean_anion_shifts_from_fluorite_A": {"tetragonal_along_a": 0.37, "polar_along_c": 0.171, "antipolar_along_c": 0.207}, "rms_shift_from_the_pure_phase_A": 0.32}, "PBEsol": {"a_b_c_A": [5.348, 5.1, 5.151]}, "LDA": {"a_b_c_A": [5.236, 5.062, 5.094]}, "gap_eV": {"r²SCAN+rVV10": 4.16, "PBEsol": 3.67, "LDA": 3.44, "HSE06": 5.29}}, "monoclinic (P2₁/c)": {"search": "PET-MAD relaxed 51 starts, of which 51 kept this phase, and r²SCAN+rVV10 refined 4.", "r²SCAN+rVV10": {"a_b_c_A": [5.276, 5.154, 5.282], "angles_deg": [90.0, 90.0, 98.4], "volume_per_cation_site_A3": 35.52, "by_element": {"La": {"coordination": 6.6, "bond_A": 2.354, "bader_charge_e": 2.13}, "Hf": {"coordination": 6.7, "bond_A": 2.137, "bader_charge_e": 2.72}, "Zr": {"coordination": 6.6, "bond_A": 2.147, "bader_charge_e": 2.68}, "Ta": {"coordination": 6.4, "bond_A": 2.044, "bader_charge_e": 3.02}, "O": {"coordination": 3.2, "bond_A": 2.137, "bader_charge_e": -1.33}}}, "r²SCAN": {"a_b_c_A": [5.348, 5.186, 5.276], "angles_deg": [90.0, 90.0, 98.9]}, "PBEsol": {"a_b_c_A": [5.311, 5.163, 5.263], "angles_deg": [90.0, 90.0, 99.1]}, "LDA": {"a_b_c_A": [5.233, 5.113, 5.232], "angles_deg": [90.0, 90.0, 98.8]}, "gap_eV": {"r²SCAN+rVV10": 3.73, "r²SCAN": 3.76, "PBEsol": 3.24, "LDA": 3.19, "HSE06": 4.86}, "last_filled_and_first_empty_levels'_shifts_from_the_polar_phase_eV": {"HSE06": [0.15, -0.28]}}, "antipolar orthorhombic (Pbca)": {"search": "PET-MAD relaxed 51 starts, of which 51 kept this phase, and r²SCAN+rVV10 refined 2.", "r²SCAN+rVV10": {"a_b_c_A": [5.276, 5.081, 5.131], "volume_per_cation_site_A3": 34.39, "by_element": {"La": {"coordination": 6.8, "bond_A": 2.369, "bader_charge_e": 2.14}, "Hf": {"coordination": 6.7, "bond_A": 2.143, "bader_charge_e": 2.73}, "Zr": {"coordination": 6.7, "bond_A": 2.154, "bader_charge_e": 2.69}, "Ta": {"coordination": 6.5, "bond_A": 2.045, "bader_charge_e": 3.02}, "O": {"coordination": 3.2, "bond_A": 2.14, "bader_charge_e": -1.34}}}, "r²SCAN": {"a_b_c_A": [5.288, 5.095, 5.15]}, "PBEsol": {"a_b_c_A": [5.268, 5.074, 5.125]}, "LDA": {"a_b_c_A": [5.226, 5.036, 5.078]}, "gap_eV": {"r²SCAN+rVV10": 3.67, "r²SCAN": 3.7, "PBEsol": 3.21, "LDA": 3.17, "HSE06": 4.79}, "last_filled_and_first_empty_levels'_shifts_from_the_polar_phase_eV": {"HSE06": [0.18, -0.32]}}, "tetragonal (P4₂/nmc)": {"search": "PET-MAD relaxed 75 starts, of which 75 kept this phase, and r²SCAN+rVV10 refined 9.", "r²SCAN+rVV10": {"a_b_c_A": [5.173, 5.206, 5.159], "volume_per_cation_site_A3": 34.74, "by_element": {"La": {"coordination": 7.8, "bond_A": 2.431, "bader_charge_e": 2.16}, "Hf": {"coordination": 6.8, "bond_A": 2.149, "bader_charge_e": 2.74}, "Zr": {"coordination": 6.6, "bond_A": 2.148, "bader_charge_e": 2.69}, "Ta": {"coordination": 5.3, "bond_A": 1.97, "bader_charge_e": 3.0}, "O": {"coordination": 3.1, "bond_A": 2.135, "bader_charge_e": -1.34}}, "rms_shift_from_the_pure_phase_A": 0.33, "share_of_Hf_and_Zr_with_eight_bonds_of_those_that_vacancies_allow": 0.5}, "r²SCAN": {"a_b_c_A": [5.183, 5.235, 5.17]}, "PBEsol": {"a_b_c_A": [5.164, 5.192, 5.149]}, "LDA": {"a_b_c_A": [5.12, 5.136, 5.108]}, "gap_eV": {"r²SCAN+rVV10": 4.11, "r²SCAN": 4.13, "PBEsol": 3.6, "LDA": 3.53, "HSE06": 5.25}, "last_filled_and_first_empty_levels'_shifts_from_the_polar_phase_eV": {"HSE06": [0.03, -0.01]}}, "non-polar orthorhombic (Pbcn)": {"search": "PET-MAD relaxed 51 starts, of which 46 kept this phase, and r²SCAN+rVV10 refined 7.", "not_found": "In r²SCAN+rVV10 it relaxed to a structure nearer to the tetragonal phase. It ended 0.32 Å rms from the pure tetragonal phase, with 0 atoms over 0.7 Å from its sites, and 17% of the way to the polar phase. That end lies at -2.5 meV per formula unit from the polar phase."}}, "r²SCAN+rVV10_structure_of_the_polar_phase": {"cell_A": [[10.725, 0.0, 0.0], [0.0, 10.212, 0.0], [0.0, 0.0, 10.321]], "fractional_positions": {"La": "0.9994 0.0045 0.0025; 0.4940 0.2410 0.2582; 0.5024 0.5016 0.5141; 0.7519 0.7534 0.9862", "Hf": "0.0129 0.9979 0.4949; 0.9864 0.2456 0.7520; 0.0342 0.4939 0.5004; 0.9934 0.7410 0.2399; 0.2664 0.2304 0.5034; 0.2622 0.7494 0.5005; 0.4781 0.2397 0.7550; 0.5048 0.5149 0.9961; 0.4998 0.7503 0.2520; 0.7603 0.9955 0.7418; 0.7598 0.2569 0.0017; 0.7677 0.2282 0.5011", "Zr": "0.9937 0.2527 0.2566; 0.0147 0.5062 0.9950; 0.9860 0.7373 0.7274; 0.2372 0.0104 0.2477; 0.2322 0.0128 0.7487; 0.2603 0.2427 0.9980; 0.2387 0.5101 0.7631; 0.2626 0.7637 0.0198; 0.5208 0.0247 0.9989; 0.5148 0.9963 0.5048; 0.7447 0.0031 0.2513; 0.7699 0.7307 0.4772", "Ta": "0.2361 0.5114 0.2476; 0.4663 0.7612 0.7646; 0.7169 0.4993 0.2486; 0.7315 0.4927 0.7509", "O": "0.1397 0.1526 0.1338; 0.1115 0.1339 0.3761; 0.1373 0.1363 0.6233; 0.1192 0.1559 0.8675; 0.0716 0.4166 0.1806; 0.1888 0.3939 0.4086; 0.0735 0.4020 0.6726; 0.1763 0.4079 0.9272; 0.1577 0.6280 0.1220; 0.1053 0.6292 0.3649; 0.1561 0.6280 0.6170; 0.0971 0.6379 0.8637; 0.1097 0.8770 0.1584; 0.1752 0.8968 0.4146; 0.0804 0.8948 0.6525; 0.1818 0.8988 0.9054; 0.3759 0.1050 0.1177; 0.3587 0.0834 0.3857; 0.3900 0.1029 0.6298; 0.3617 0.1144 0.8733; 0.3127 0.3667 0.1675; 0.4292 0.3087 0.4543; 0.3190 0.3480 0.6750; 0.4174 0.3606 0.9173; 0.3981 0.6118 0.1383; 0.3403 0.6078 0.3746; 0.3909 0.6266 0.6569; 0.3472 0.6254 0.8939; 0.3436 0.8523 0.1783; 0.4321 0.8302 0.4291; 0.3227 0.8530 0.6698; 0.4250 0.8569 0.9191; 0.6516 0.1295 0.1249; 0.6278 0.1191 0.3947; 0.6447 0.1251 0.6376; 0.5985 0.1827 0.8989; 0.5823 0.4066 0.1466; 0.6813 0.3787 0.3906; 0.5802 0.3919 0.6979; 0.6843 0.4314 0.9253; 0.6368 0.6336 0.1323; 0.6133 0.6296 0.3685; 0.6814 0.6114 0.6174; 0.5853 0.6408 0.8515; 0.5882 0.8936 0.1478; 0.6673 0.8794 0.3917; 0.5702 0.8695 0.6609; 0.6562 0.9337 0.8894; 0.8828 0.1501 0.1338; 0.8665 0.1049 0.3799; 0.8973 0.1161 0.6230; 0.8443 0.1321 0.8653; 0.8280 0.3871 0.1587; 0.9295 0.3436 0.4286; 0.8208 0.3554 0.6670; 0.9261 0.3495 0.9168; 0.9185 0.6428 0.0897; 0.8475 0.6116 0.3271; 0.9185 0.6269 0.5759; 0.8572 0.6020 0.8305; 0.8555 0.8801 0.1529; 0.9290 0.8470 0.3952; 0.8271 0.8589 0.6203; 0.8992 0.8694 0.8503"}}, "notes_on_the_results": {"doubts": ["The cell that is listed as the polar phase is strongly distorted, and lies 37% of the way to the tetragonal phase. The other energies count from it.", "In r²SCAN, the polar phase distorted past our own limits for counting it as that phase, or changed its variant. It ended 0.36 Å rms from the pure polar phase, with 2 atoms over 0.7 Å from its sites, and 47% of the way to the Pbcn phase.", "The cell that is listed as tetragonal is so only on average. It has distorted with the cell's own period, and only 50% of the Hf and Zr that could have eight bonds keep them. An undistorted tetragonal phase would lie higher."]}, "run_times": ["one phase's search with PET-MAD, and its r²SCAN+rVV10 relaxations in our DFT code, 20 runs (96 atoms): 156 to 1,788 s each on 8 vCPUs (AMD EPYC).", "tighter r²SCAN+rVV10 relaxations of the phases in our DFT code, 14 runs (96 atoms): 80 to 295 s each on 8 vCPUs (AMD EPYC, Intel Xeon).", "r²SCAN+rVV10 single points in our DFT code, with a search for lower electronic states and Bader charges (96 atoms): 1,115 s on 16 vCPUs (Intel Xeon).", "the phases, bands and saddle relaxed again in r²SCAN, in our DFT code, with steps from PET-MAD (96 atoms): 446 s on 8 vCPUs (AMD EPYC).", "tighter r²SCAN relaxations of the phases in our DFT code (96 atoms): 240 s on 8 vCPUs (AMD EPYC).", "r²SCAN single points in our DFT code, with a search for lower electronic states (96 atoms): 295 s on 16 vCPUs (AMD EPYC).", "the phases, bands and saddle relaxed again in PBEsol, in our DFT code, with steps from PET-MAD (96 atoms): 3,768 s on 8 vCPUs (Intel Xeon).", "tighter PBEsol relaxations of the phases in our DFT code (96 atoms): 665 s on 8 vCPUs (Intel Xeon).", "PBEsol single points in our DFT code, with a search for lower electronic states (96 atoms): 90 s on 16 vCPUs (AMD EPYC).", "the phases, bands and saddle relaxed again in LDA, in our DFT code, with steps from PET-MAD (96 atoms): 2,414 s on 8 vCPUs (AMD EPYC).", "tighter LDA relaxations of the phases in our DFT code (96 atoms): 310 s on 8 vCPUs (Intel Xeon).", "LDA single points in our DFT code, with a search for lower electronic states (96 atoms): 84 s on 16 vCPUs (AMD EPYC).", "HSE06 single points in our DFT code, with a search for lower electronic states (96 atoms): 75 s on one H100.", "r²SCAN+rVV10 single points in our DFT code, with a search for lower electronic states (96 atoms): 190 s on 16 vCPUs (AMD EPYC)."]}